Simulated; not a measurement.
{"formula": "Ti2RhPdAl2", "space_group": "P-6m2", "property": "orbital make-up of the electronic states", "method": {"name": "r²SCAN, with Löwdin's projections of the states", "program": "our DFT code", "known_error": "In our tests on 61 crystals, our DFT code and VASP agreed within 0.05 eV on a centre and 1 point on a share nine times in ten, but another choice of orbitals often changes a share by 10 to 60% of itself, and typically moves a centre by 0.1 eV, or by 0.3 for an early metal's d and 0.7 for a metal's p."}, "notes": ["Our DFT code projects the states on free atoms' orbitals, made orthogonal by Löwdin's method, and our own script averages over energy, so counts and shares are approximate.", "A shell's centre is the mean energy of the middle 80% of its filled states, over all its element's atoms, and its marks are the means around their 10% and 90% points. Its count includes its share of the bonds, so a formally empty shell has one too.", "Energies are from the Fermi level, and states are counted down to −12 eV, or −17 for Ti 3d and Al 3p. A shell may have gaps between its marks, so its centre is a mean and needn't be a level. Weight in a distant band can pull a mark far out, and the centre too.", "Densities of states are of both spins, and are converged to about 5%, except beside narrow peaks and in dips. Those at the Fermi level are averaged over about 0.1 eV, so beside a steep edge they take in its tail.", "The rest of the states lies in shells that aren't named, such as most elements' outer s, or in no orbital, as between the atoms. Most metals' empty p shells aren't projected on, so their neighbours' counts and shares take in part of that weight."], "caution": "The crystal's structure or ground state is in some doubt; see the notes after the results.", "structure": {"cell": {"a": 4.439, "c": 5.243}, "sites": [["Ti", "2g", 0, 0, 0.24], ["Rh", "1c", "1/3", "2/3", 0], ["Pd", "1f", "2/3", "1/3", 0.5], ["Al", "1d", "1/3", "2/3", 0.5], ["Al", "1e", "2/3", "1/3", 0]], "relaxed_in": "r²SCAN", "starting_structure": "a calculated one from the Open Quantum Materials Database"}, "values": {"filled_shells": {"Ti 3d": {"electrons_per_atom": 2.9, "centre_eV": -1.81, "lower_mark_eV": -4.9, "upper_mark_eV": -0.3}, "Rh 4d": {"electrons_per_atom": 8.4, "centre_eV": -3.12, "lower_mark_eV": -4.7, "upper_mark_eV": -1.4}, "Pd 4d": {"electrons_per_atom": 9.3, "centre_eV": -4.17, "lower_mark_eV": -5.4, "upper_mark_eV": -2.4}, "Al 3p": {"electrons_per_atom": 2.3, "centre_eV": -3.29, "lower_mark_eV": -6.1, "upper_mark_eV": -0.7}}, "states_at_the_fermi_level_per_eV_per_atom": 0.57, "mean_states_per_eV_per_atom_in_ranges_from_the_fermi_level": {"−1.5 to 0 eV": 0.65, "−0.3 to 0 eV": 0.46, "0 to 0.3 eV": 0.65, "0 to 1.5 eV": 0.9}, "shares_at_the_fermi_level_percent": {"Ti 3d": 64, "Al 3p": 13, "Rh 4d": 10, "Pd 4d": 5, "the rest": 8}, "states_at_the_fermi_level_per_eV_per_atom_of_its_element": {"Ti 3d": 1.11, "Rh 4d": 0.33, "Pd 4d": 0.17, "Al 3p": 0.23}}, "ground_state": {"method": "r²SCAN", "program": "our DFT code", "energy_above_hull_meV_per_atom": 41, "magnetic_order": "antiferromagnetic", "kind_of_order_is_decided_in_this_method": false}, "notes_on_the_results": {"notes": ["Within 1.5 eV of the Fermi level the density of states, per eV and atom and averaged over about 0.1 eV, is highest (1.33) at +1.10 eV. Within 1.5 eV of the Fermi level it is lowest (0.39) at −0.25 eV.", "The remaining notes are on the crystal's structure and ground state.", "The magnetic order is undecided, since the lowest states are too close to rank with confidence. Only some starts reach its moments, and DFT often gives such a metal moments that the real one lacks, so this one's may not be real."]}, "run_times": {"this_property": ["Our DFT code, r²SCAN single point with density of states (12 atoms, 324 k-points, 2,023-point k-mesh for the density of states, spin-polarised): 42 s on 16 vCPUs (AMD EPYC)."]}}